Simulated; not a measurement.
{"material": "amorphous SiO₂/largely crystalline HfO₂ with an oxide layer of Sc, at 3.6×10¹⁴ cations/cm²", "family": "thinner and thicker dipole layers between amorphous silica and largely crystalline hafnia", "design": {"dopant": "Sc", "codopant": null, "share": 50, "cations": 4}, "added_cations_1e14_per_cm2": {"Sc": 3.63}, "method": "Learned potentials made this structure. NEP89 quenched the two films, and PET-MAD relaxed them, and then, with every mass set to 25 u, melted the middle of the stack at 5000 K, held it at 3200 K for 4.5 ps, cooled it to 1400 K in 9 ps and then to 100 K, and relaxed it. r²SCAN at 500 eV (PAW, Γ point, dipole correction) then relaxed it for up to 12 steps, towards 0.12 eV/Å. Atoms tagged 0 stayed where the potentials put them, and those tagged 2 moved as one body. The undoped stacks' and crystalline oxides' values were calculated beforehand in the DFT code, with the same PAW files. A threshold shift is the vacuum step of a blank, which is the same stack with a layer of HfO₂, less this stack's. The blank's layer has as many cations as this one. What HSE06 adds to the blank is taken from a blank with eight. No cell was tested for whether bonds still join the silica to the hafnia.", "check_against_measurements": "At this dose the method failed its check. With La, Al and Y, mean shifts from the blank were 0.165 V off, where predicting no shift gives 0.166, though the three came out in the measured order. From the stack with no layer, which wasn't the check's zero, they were 0.05 V off. The measured values were interpolated or scaled from other doses, and the other elements and quantities are unchecked at this one. Measured with Sc alone, in other stacks: −0.05 V for a whole film of its oxide, with fixed charge taken out (Adachi et al., ECS Transactions 11(4), 157, 2007).", "limits": "There is no silicon channel, gate metal or fixed charge, and the layer was put at the interface by hand. The potentials have no explicit long-range electrostatics. PET-MAD's energies favour large dipoles more than r²SCAN's do, so it probably exaggerates differences between layers. The slab's free faces can set its gap. The melt's height is fixed by an assumed volume for each oxide, which the added thickness mostly repeats.", "note": "This is one small glass. Its step scatters from glass to glass by 0.6 to 1.2 V, depending on the layer, so only the mean of many is a prediction. A state's shares are as the DFT code divides it among the atoms, and another division would give other shares.", "zero_of_the_shifts": "The blank only adds HfO₂ to HfO₂, which should shift nothing, yet its vacuum step lies 0.21 ± 0.05 V from that of the stack with no layer, for an unknown cause. So the zero of these shifts is unsure by about that much, and those from the blank were mostly more negative than the measured ones. This layer's mean shift is negative from the blank and positive from the stack with no layer, so the calculation doesn't show which way it moves a threshold.", "threshold_shift_of_all_cells_V": {"mean": -0.007, "standard_error": 0.067, "cells": 128, "mean_from_the_stack_with_no_layer": 0.206}, "r2SCAN": {"vacuum_step_hafnia_less_silica_eV": -1.211, "slab_gap_eV": 4.019, "highest_filled_state_shares": {"Si": 0.0, "O": 0.96, "Hf": 0.04, "Sc": 0.0}, "lowest_empty_state_shares": {"Si": 0.0, "O": 0.44, "Hf": 0.56, "Sc": 0.0}, "threshold_shift_V": -0.32, "largest_force_left_eV_per_angstrom": 0.089, "dopants": {"Sc": {"effective_coordination_number": 4.36, "oxygen_bond_angstrom": 2.053, "share_of_its_oxygens_on_Si": 0.38, "share_of_its_oxygens_on_Hf": 0.81}}, "Si_O_Si_bridges": 42, "oxygens_on_one_Si": 12, "O_O_bonds": 0}, "structure_from_the_learned_potentials": {"cell_angstrom": [10.5, 10.5, 28.0], "elements": "Si O O Si O O O O O O O O O O Si O O O O Si O Si O Si O O O Si O O Si O Si Si O O O O O Si O O Si Si Si Si Si O O O O O O Si Si O O O Si Si Si Si O O O O O O Si Si O O O O Hf O O Hf Hf O O Hf O O O O O Hf Hf O O Hf Hf O O Hf O O O O O Hf O O O Hf Hf Hf O O Hf O O O Hf O O O O O O O O Hf O Hf Hf Hf Hf O O O O O O O O Hf Hf Hf Hf O O O O Sc Sc Sc O O O Sc O O", "tags": "1001111100110100100000001010110110011001000101000001100100111100111110012212212222211111122211212111212122211212122211221122112121112212122211111111111111", "positions_angstrom": [[5.961, 5.548, 10.09], [6.033, 1.217, 6.525], [3.886, 8.082, 8.841], [3.887, 1.57, 14.27], [0.754, 1.957, 11.93], [9.816, 7.274, 11.17], [7.693, 9.721, 10.443], [7.269, 6.569, 10.35], [4.447, 2.524, 8.252], [1.002, 2.716, 5.489], [8.848, 8.568, 15.182], [8.61, 2.35, 11.751], [8.086, 0.843, 8.211], [1.587, 7.598, 10.034], [3.244, 1.565, 8.782], [6.092, 9.52, 8.057], [3.878, 7.73, 16.094], [9.304, 9.105, 8.26], [6.905, 5.936, 6.254], [1.547, 9.244, 6.092], [5.449, 5.414, 8.504], [9.769, 4.477, 8.721], [0.288, 3.91, 7.621], [2.596, 6.413, 6.215], [6.622, 0.806, 12.309], [10.462, 9.365, 5.813], [9.859, 0.542, 10.185], [6.982, 0.121, 7.228], [6.413, 7.776, 16.472], [6.582, 4.066, 10.592], [2.14, 1.703, 6.103], [0.803, 9.944, 14.635], [0.978, 5.639, 13.598], [4.805, 9.402, 9.028], [7.857, 9.764, 6.159], [8.901, 3.414, 9.519], [1.379, 5.824, 12.019], [8.753, 5.523, 8.031], [1.642, 5.239, 5.617], [2.177, 1.171, 11.654], [5.622, 3.816, 6.353], [9.032, 7.354, 6.196], [8.516, 5.862, 6.467], [6.469, 9.905, 11.512], [4.952, 2.414, 6.701], [9.814, 1.227, 11.686], [9.152, 8.893, 6.625], [4.192, 6.049, 6.196], [2.104, 0.169, 5.551], [2.278, 7.878, 5.51], [9.487, 4.816, 5.606], [2.779, 1.817, 10.284], [3.736, 0.183, 15.072], [5.515, 5.344, 6.868], [2.284, 7.912, 8.593], [5.138, 9.614, 10.597], [2.138, 6.531, 7.77], [2.01, 1.713, 7.739], [8.755, 10.279, 9.296], [0.649, 6.444, 10.701], [8.375, 6.535, 11.561], [8.14, 3.667, 10.933], [3.814, 0.082, 8.619], [1.738, 9.137, 7.696], [0.256, 5.259, 9.731], [8.727, 4.944, 11.769], [4.8, 6.162, 11.029], [1.804, 10.107, 11.629], [6.825, 1.188, 13.909], [0.465, 4.179, 6.031], [3.65, 2.209, 5.754], [5.477, 1.964, 14.304], [7.301, 10.089, 22.445], [2.054, 3.078, 22.462], [4.876, 8.295, 17.879], [2.054, 10.082, 22.45], [4.497, 6.575, 22.511], [1.707, 8.232, 18.409], [5.926, 3.078, 20.971], [9.741, 3.082, 22.508], [7.301, 3.085, 22.439], [0.681, 10.083, 20.979], [9.743, 6.585, 22.502], [2.691, 4.73, 17.153], [8.093, 5.737, 15.311], [8.821, 6.666, 17.821], [0.045, 5.083, 16.515], [1.656, 3.736, 15.813], [9.015, 3.846, 15.431], [2.053, 6.585, 22.461], [4.497, 3.073, 22.506], [0.683, 3.084, 20.988], [4.118, 4.989, 18.458], [0.014, 2.519, 16.079], [10.066, 4.832, 20.693], [2.574, 9.127, 15.396], [2.09, 8.33, 20.499], [2.214, 1.693, 17.501], [5.248, 10.163, 18.785], [1.067, 8.082, 16.537], [7.338, 8.332, 20.494], [9.862, 5.008, 18.42], [10.064, 8.334, 20.687], [0.795, 10.072, 18.876], [2.093, 4.835, 20.506], [8.596, 8.333, 22.076], [3.345, 1.325, 22.084], [6.983, 8.048, 14.415], [2.334, 5.346, 14.48], [7.339, 4.84, 20.49], [3.702, 1.113, 18.715], [4.496, 10.075, 22.509], [3.14, 9.568, 17.648], [9.742, 10.083, 22.502], [8.592, 1.333, 22.073], [7.336, 1.333, 20.487], [9.588, 0.064, 12.811], [8.24, 4.093, 17.336], [10.065, 1.336, 20.689], [4.81, 1.326, 20.687], [3.104, 2.772, 14.967], [3.406, 7.023, 18.571], [4.815, 4.829, 20.696], [3.345, 8.325, 22.084], [4.505, 2.959, 18.784], [7.102, 5.931, 17.147], [8.593, 4.832, 22.076], [0.29, 1.347, 17.927], [5.927, 10.079, 20.976], [0.157, 3.137, 18.867], [7.97, 7.203, 12.932], [2.752, 8.288, 13.524], [2.089, 1.338, 20.499], [4.813, 8.326, 20.693], [6.042, 8.83, 12.673], [7.303, 6.584, 22.455], [9.411, 0.364, 16.91], [0.684, 6.583, 20.984], [5.932, 6.579, 20.981], [3.348, 4.826, 22.089], [9.303, 0.01, 15.019], [0.266, 7.024, 14.014], [7.157, 10.246, 14.626], [5.824, 6.491, 18.787], [0.119, 4.318, 14.097], [4.42, 7.546, 12.412], [0.802, 8.971, 12.874], [9.925, 7.066, 15.936], [8.118, 2.061, 14.519], [5.246, 5.038, 16.75], [0.68, 6.501, 18.917], [4.083, 5.934, 15.35], [3.328, 1.461, 12.755], [5.306, 6.735, 13.989]]}, "structure_after_r2SCAN": {"cell_angstrom": [10.5, 10.5, 28.0], "elements": "Si O O Si O O O O O O O O O O Si O O O O Si O Si O Si O O O Si O O Si O Si Si O O O O O Si O O Si Si Si Si Si O O O O O O Si Si O O O Si Si Si Si O O O O O O Si Si O O O O Hf O O Hf Hf O O Hf O O O O O Hf Hf O O Hf Hf O O Hf O O O O O Hf O O O Hf Hf Hf O O Hf O O O Hf O O O O O O O O Hf O Hf Hf Hf Hf O O O O O O O O Hf Hf Hf Hf O O O O Sc Sc Sc O O O Sc O O", "tags": "1001111100110100100000001010110110011001000101000001100100111100111110012212212222211111122211212111212122211212122211221122112121112212122211111111111111", "positions_angstrom": [[5.968, 5.521, 10.076], [6.033, 1.217, 6.525], [3.886, 8.082, 8.841], [3.931, 1.519, 14.2], [0.774, 1.938, 11.926], [9.819, 7.259, 11.112], [7.718, 9.698, 10.424], [7.27, 6.548, 10.309], [4.447, 2.524, 8.252], [1.002, 2.716, 5.489], [8.885, 8.526, 15.081], [8.629, 2.335, 11.725], [8.086, 0.843, 8.211], [1.579, 7.608, 10.022], [3.244, 1.565, 8.782], [6.092, 9.52, 8.057], [3.924, 7.654, 15.976], [9.304, 9.105, 8.26], [6.905, 5.936, 6.254], [1.547, 9.244, 6.092], [5.449, 5.414, 8.504], [9.769, 4.477, 8.721], [0.288, 3.91, 7.621], [2.596, 6.413, 6.215], [6.64, 0.791, 12.261], [10.462, 9.365, 5.813], [9.878, 0.557, 10.145], [6.982, 0.121, 7.228], [6.467, 7.716, 16.377], [6.585, 4.042, 10.582], [2.14, 1.703, 6.103], [0.842, 9.903, 14.552], [0.997, 5.59, 13.509], [4.805, 9.402, 9.028], [7.857, 9.764, 6.159], [8.899, 3.398, 9.491], [1.413, 5.798, 11.944], [8.753, 5.523, 8.031], [1.642, 5.239, 5.617], [2.188, 1.15, 11.617], [5.622, 3.816, 6.353], [9.032, 7.354, 6.196], [8.516, 5.862, 6.467], [6.49, 9.887, 11.479], [4.952, 2.414, 6.701], [9.836, 1.218, 11.651], [9.152, 8.893, 6.625], [4.192, 6.049, 6.196], [2.104, 0.169, 5.551], [2.278, 7.878, 5.51], [9.487, 4.816, 5.606], [2.776, 1.842, 10.271], [3.796, 0.131, 15.0], [5.515, 5.344, 6.868], [2.284, 7.912, 8.593], [5.148, 9.614, 10.586], [2.138, 6.531, 7.77], [2.01, 1.713, 7.739], [8.767, 10.281, 9.283], [0.657, 6.434, 10.66], [8.385, 6.516, 11.508], [8.144, 3.646, 10.906], [3.814, 0.082, 8.619], [1.738, 9.137, 7.696], [0.273, 5.242, 9.707], [8.742, 4.929, 11.717], [4.805, 6.127, 11.004], [1.803, 10.091, 11.543], [6.856, 1.156, 13.856], [0.465, 4.179, 6.031], [3.65, 2.209, 5.754], [5.512, 1.936, 14.253], [7.396, 10.005, 22.287], [2.148, 2.994, 22.305], [4.937, 8.214, 17.757], [2.148, 9.998, 22.292], [4.591, 6.491, 22.354], [1.776, 8.147, 18.267], [6.02, 2.994, 20.813], [9.835, 2.998, 22.351], [7.395, 3.001, 22.281], [0.775, 9.999, 20.821], [9.837, 6.501, 22.344], [2.75, 4.664, 17.026], [8.138, 5.671, 15.196], [8.862, 6.599, 17.71], [0.083, 5.02, 16.394], [1.684, 3.682, 15.705], [9.058, 3.786, 15.314], [2.148, 6.501, 22.303], [4.591, 2.989, 22.348], [0.777, 3.0, 20.83], [4.172, 4.916, 18.331], [0.054, 2.449, 15.963], [10.16, 4.749, 20.535], [2.616, 9.076, 15.303], [2.184, 8.246, 20.341], [2.265, 1.583, 17.37], [5.312, 10.078, 18.644], [1.116, 8.009, 16.407], [7.432, 8.248, 20.336], [9.908, 4.939, 18.299], [10.158, 8.25, 20.529], [0.868, 9.986, 18.733], [2.187, 4.751, 20.348], [8.69, 8.249, 21.918], [3.44, 1.241, 21.926], [7.004, 8.029, 14.346], [2.351, 5.287, 14.382], [7.434, 4.756, 20.332], [3.777, 1.037, 18.56], [4.591, 9.991, 22.351], [3.199, 9.482, 17.509], [9.837, 9.999, 22.344], [8.687, 1.249, 21.915], [7.431, 1.25, 20.329], [9.609, 0.03, 12.742], [8.287, 4.028, 17.222], [10.159, 1.252, 20.531], [4.904, 1.242, 20.53], [3.142, 2.727, 14.872], [3.472, 6.938, 18.446], [4.909, 4.745, 20.538], [3.44, 8.241, 21.927], [4.569, 2.878, 18.634], [7.156, 5.85, 17.02], [8.687, 4.749, 21.918], [0.345, 1.271, 17.814], [6.021, 9.995, 20.818], [0.255, 3.081, 18.718], [7.986, 7.184, 12.871], [2.772, 8.255, 13.431], [2.184, 1.254, 20.341], [4.907, 8.243, 20.536], [6.069, 8.809, 12.629], [7.397, 6.5, 22.297], [9.467, 0.285, 16.819], [0.778, 6.5, 20.826], [6.026, 6.495, 20.824], [3.443, 4.742, 21.931], [9.338, -0.034, 14.934], [0.287, 6.973, 13.921], [7.179, 10.216, 14.571], [5.892, 6.399, 18.654], [0.129, 4.268, 13.974], [4.441, 7.527, 12.353], [0.825, 8.939, 12.791], [9.954, 7.018, 15.834], [8.156, 2.018, 14.437], [5.296, 4.97, 16.622], [0.741, 6.424, 18.763], [4.12, 5.849, 15.236], [3.37, 1.386, 12.692], [5.334, 6.704, 13.906]]}, "run_times": ["melt and quench of 2 cells with the learned potential PET-MAD, 64 runs (154 atoms): 1,883 to 4,346 s each on 4 vCPUs (AMD EPYC, Intel Xeon).", "r²SCAN relaxation, 128 runs (154 atoms): 101 to 874 s each on 16 vCPUs (AMD EPYC, Intel Xeon).", "HSE06 single point, 4 runs (154 atoms): 328 to 434 s each on 16 vCPUs (AMD EPYC)."]}